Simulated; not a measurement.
{"formula": "CaAl2TeO6", "space_group": "C2/c", "property": "relaxed structure and formation energy", "method": {"name": "r²SCAN", "program": "dft", "known_error": "On oxides and halides in our tests, it missed measured formation enthalpies by 0.07 eV per atom and volumes by 1% on average. Its competing phases and elements may have used any of our builds. Put on one zero, their energies agreed within 0.13 meV per atom in nine of ten, but about one magnetic run in fifty ended in another state."}, "notes": ["A learned potential took the relaxation's first steps, and DFT finished it. No distortion of lower symmetry was looked for, except any that an order of spins or orbitals brings, so the crystal may be unstable against one.", "The values with spin–orbit coupling rest on a further run, with no atom moved. All the others leave it out.", "The hull is built from a list of measured and predicted phases of these elements, in the same method. Most of those were relaxed by a learned potential and then loosely by DFT, which in a few left the potential's cell as it was.", "A label such as O1 counts that element's sites, in the structure's order.", "The formation energy is relative to fcc Ca, fcc Al, trigonal Te and O₂ molecules.", "Our list of phases has no other structure of this formula, so none was compared.", "The gap in r²SCAN is typically 20 to 30% too narrow, by our tests."], "structure": {"cell": {"a": 10.32, "b": 9.212, "c": 5.808, "beta": 107.35}, "sites": [["Ca", "4e", 0, 0.1003, 0.25], ["Al", "8f", 0.2136, 0.4103, 0.2397], ["Te", "4e", 0, 0.7153, 0.25], ["O", "8f", 0.1054, 0.1307, 0.6658], ["O", "8f", 0.1179, 0.2586, 0.1002], ["O", "8f", 0.191, 0.458, 0.5154]], "relaxed_in": "r²SCAN", "before_relaxation": {"source": "a calculated one from the Alexandria database", "space_group": "C2/c", "cell": {"a": 10.413, "b": 9.374, "c": 5.883, "beta": 107.71}, "sites": [["Ca", "4e", 0, 0.1016, 0.25], ["Al", "8f", 0.2115, 0.4113, 0.2332], ["Te", "4e", 0, 0.7184, 0.25], ["O", "8f", 0.1063, 0.1279, 0.6665], ["O", "8f", 0.118, 0.2574, 0.102], ["O", "8f", 0.1863, 0.4626, 0.5031]]}}, "values": {"formation_energy_eV_per_atom": -2.626, "energy_above_hull_meV_per_atom": 95, "cohesive_energy_eV_per_atom": 5.48, "band_gap_eV": 3.62, "gap_is_direct": false, "least_direct_gap_eV": 3.66, "density_g_per_cm3": 4.0, "volume_Å3_per_atom": 13.17, "magnetic_order": "none", "formation_energy_with_spin_orbit_eV_per_atom": -2.62, "band_gap_with_spin_orbit_eV": 3.59, "least_direct_gap_with_spin_orbit_eV": 3.63, "dimensions_of_bonding": 3, "is_polar": false, "nearest_neighbours_Å": {"Al–O": 1.74, "Te–O": 1.94, "Ca–O": 2.24}, "neighbours": {"Ca": "6 O (2 at 2.24, 2 at 2.35 and 2 at 2.50 Å) [2 more O at 3.12 Å]", "Al": "4 O (2 at 1.74, 1 at 1.76 and 1 at 1.82 Å) [AlO₄ tetrahedron, angles 100 to 119°]", "Te": "4 O (2 at 1.94 and 2 at 2.05 Å)", "O1": "1 Al at 1.82 Å, 1 Te at 1.94 Å (Al–O–Te 133°) and 2 Ca at 2.35 and 2.50 Å", "O2": "1 Al at 1.76 Å, 1 Te at 2.05 Å and 1 Ca at 2.24 Å", "O3": "2 Al at 1.74 Å (147° apart)"}, "shortest_distances_of_other_pairs_Å": {"Al–Al": 3.34, "Ca–Al": 3.42, "Ca–Ca": 3.44}, "lowest_mixture_of_other_formulas": [{"formula": "Al2O3", "space_group": "R-3c", "share_of_atoms": 0.5, "formation_energy_eV_per_atom": -3.308, "structure_is_from": "the Materials Project"}, {"formula": "CaTeO3", "space_group": "P4_3", "share_of_atoms": 0.5, "formation_energy_eV_per_atom": -2.134}], "energy_above_that_mixture_meV_per_atom": 95}, "notes_on_the_results": {"notes": ["Through its 6 O, Ca shares edges with 2 Ca and 3 Te, and corners with 6 Al. Through its 4 O, Al shares corners with 3 Ca, 2 Al (Al–O–Al 147°) and 2 Te. Through its 4 O, Te shares edges with 3 Ca, and corners with 4 Al.", "No moments survive from a start with parallel spins.", "The band gap is indirect, from the zone-boundary point k = (1, 0, 0) to a point near k = (0, 0.58, 0). At their nearest, the two edges' k-points lie 0.28 Å⁻¹ apart. The least direct gap lies at a point near k = (0, 0.75, 0). Here k is in the reciprocal axes of the conventional cell."]}, "run_times": {"relaxation_and_ground_state": ["The learned potential PET-MAD, first guess at the structure, which DFT may not use (20 atoms): 21 s on 4 vCPUs (AMD EPYC).", "r²SCAN single point, 2 runs (20 atoms): 10 s (30 k-points) and 19 s (36 k-points, spin-polarised) on 4 vCPUs (AMD EPYC).", "r²SCAN single point (20 atoms, 144 k-points): 8 s on 16 vCPUs (AMD EPYC).", "r²SCAN relaxation (20 atoms, 36 k-points, 7 steps): 9 s on 16 vCPUs (AMD EPYC).", "r²SCAN single point with band energies, 2 runs (20 atoms, 36 k-points): 10 s (bands at 88 k-points) and 10 s (bands at 41 k-points) on 16 vCPUs (AMD EPYC).", "r²SCAN single point with band energies (20 atoms, 36 k-points, bands at 17 k-points): 12 s on 4 vCPUs (AMD EPYC).", "r²SCAN+SOC single point with band energies (20 atoms, 30 k-points, bands at 14 k-points): 12 s on 16 vCPUs (AMD EPYC).", "Together these used 17 vCPU-minutes."]}}